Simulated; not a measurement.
{"formula": "Cu9SbAs2S12", "space_group": "I-42m", "property": "Seebeck coefficient against doping and temperature", "of": {"carriers": "holes"}, "method": {"name": "Boltzmann equation at a constant relaxation time, on HSE06's bands with spin–orbit coupling, as our own script fitted them to its levels and r²SCAN's", "program": "The DFT code and BoltzTraP2 26.3.1", "known_error": "In our tests on five undoped semimetals at 300 K, it had the wrong sign in two, and missed the measured coefficients by 8 to 79 μV/K, while it gave another, Fe₂VAl, a false gap of about 1 eV. In later tests with the DFT code on ScAs and WSi₂, whose bands overlap by over 1 eV, it had the right signs, and missed their small coefficients by up to 7 μV/K. In our tests on 16 doped crystals with gaps under 1 eV in r²SCAN, it missed 66 measured coefficients by 20 μV/K in the median, and nine in ten by under 70."}, "notes": ["BoltzTraP2 interpolated the bands from 173 k-points that symmetry leaves distinct, and misses further points near the edges by about 3 meV.", "Each mass is that of one parabolic band with as many holes and the same conductivity or Seebeck coefficient. Those are of the holes alone, and count the undoped crystal's own among them.", "The values without an axis are for grains of all orientations side by side.", "While one sign of carrier conducts, the coefficient depends on how the relaxation time changes with energy, and not on its length. The second set of values has scattering in proportion to the density of states, which in doped crystals missed measurements by more, nearly always falling short, and sometimes had the wrong sign.", "The highest power factor is sought among the dopings of 10¹⁷ to 10²¹ per cm³ that give the coefficient the carriers' own sign, and leave the Fermi level within 0.5 eV of the gap.", "Doping only moves the Fermi level in the static crystal's bands, which is crude at 10²¹ per cm³. Phonon drag and polarons are left out, and whether the crystal can be so doped or so heated isn't calculated.", "The remaining notes are on the crystal's structure and ground state.", "r²SCAN puts Cu's and Ag's filled d levels too high, so such a compound's gap is typically 0.6 to 1.1 eV too narrow, and can close."], "caution": "Some of these results are doubtful; see the notes after them.", "values": {"net_doping_per_cm3": [1e+18, 1e+19, 1e+20, 1e+21], "seebeck_coefficient_microvolt_per_K": {"300 K": [580, 383, 192, 39], "600 K": [577, 458, 263, 94], "900 K": [71, 389, 312, 137]}, "seebeck_coefficient_with_scattering_by_density_of_states_microvolt_per_K": {"300 K": [505, 312, 148, 11], "600 K": [377, 405, 216, 48], "900 K": [-192, 181, 255, 81]}, "seebeck_coefficient_by_axis_microvolt_per_K": {"a": {"300 K": [582, 385, 195, 45], "600 K": [560, 463, 268, 99], "900 K": [0, 365, 317, 141]}, "c": {"300 K": [576, 378, 186, 26], "600 K": [615, 448, 252, 82], "900 K": [342, 451, 300, 125]}}, "conductivity_over_relaxation_time_1e18_per_ohm_m_s": {"300 K": [0.041, 0.41, 4.2, 33], "600 K": [0.043, 0.39, 3.8, 31], "900 K": [0.25, 0.42, 3.4, 29]}, "conductivity_over_relaxation_time_by_axis_1e18_per_ohm_m_s": {"a": {"300 K": [0.041, 0.41, 4.2, 36], "600 K": [0.044, 0.39, 3.9, 34], "900 K": [0.3, 0.45, 3.6, 31]}, "c": {"300 K": [0.042, 0.42, 4.2, 29], "600 K": [0.04, 0.37, 3.6, 26], "900 K": [0.16, 0.36, 3.0, 24]}}, "undoped_seebeck_coefficient_microvolt_per_K": {"300 K": -128, "600 K": -18, "900 K": 2}, "undoped_seebeck_coefficient_with_scattering_by_density_of_states_microvolt_per_K": {"300 K": -730, "600 K": -363, "900 K": -230}, "undoped_seebeck_coefficient_by_axis_microvolt_per_K": {"a": {"300 K": -279, "600 K": -113, "900 K": -68}, "c": {"300 K": 362, "600 K": 346, "900 K": 297}}, "undoped_conductivity_over_relaxation_time_1e18_per_ohm_m_s": {"300 K": 1.5e-05, "600 K": 0.019, "900 K": 0.25}, "undoped_conductivity_over_relaxation_time_by_axis_1e18_per_ohm_m_s": {"a": {"300 K": 1.8e-05, "600 K": 0.023, "900 K": 0.31}, "c": {"300 K": 1.1e-05, "600 K": 0.012, "900 K": 0.15}}, "undoped_carriers_of_each_sign_per_cm3": {"300 K": 160000000000000.0, "600 K": 2.2e+17, "900 K": 3.4e+18}, "fermi_level_below_the_valence_band_top_eV": {"300 K": [-0.1, -0.04, 0.03, 0.19], "600 K": [-0.26, -0.14, -0.01, 0.18], "900 K": [-0.34, -0.26, -0.08, 0.15]}, "conductivity_mass_in_electron_masses": {"300 K": [0.68, 0.68, 0.67, 0.84], "600 K": [0.73, 0.73, 0.74, 0.9], "900 K": [0.82, 0.82, 0.84, 0.97]}, "seebeck_mass_in_electron_masses": {"300 K": [2.0, 2.0, 1.9, 1.3], "600 K": [1.8, 1.8, 1.7, 1.7], "900 K": [1.8, 1.8, 1.8, 1.8]}, "highest_power_factor_over_relaxation_time_1e10_W_per_m_K2_s": {"300 K": 16, "600 K": 33, "900 K": 54}, "doping_at_that_power_factor_per_cm3": {"300 K": 2e+20, "600 K": 3e+20, "900 K": 8e+20}, "seebeck_coefficient_at_that_power_factor_microvolt_per_K": {"300 K": 156, "600 K": 164, "900 K": 149}, "gap_of_these_bands_eV": 0.62}, "structure": {"cell": {"a": 5.295, "c": 31.734}, "sites": [["Cu", "2a", 0, 0, 0], ["Cu", "4d", 0, 0.5, 0.25], ["Cu", "4e", 0, 0, 0.3316], ["Cu", "8h", 0, 0.5, 0.0864], ["Sb", "2b", 0, 0, 0.5], ["As", "4e", 0, 0, 0.1679], ["S", "8i", 0.2394, 0.2394, 0.0452], ["S", "8i", 0.2461, 0.2461, 0.2094], ["S", "8i", 0.2514, 0.2514, 0.3732]], "relaxed_in": "r²SCAN", "starting_structure": "a calculated one from the Materials Project"}, "ground_state": {"method": "r²SCAN", "program": "dft", "energy_above_hull_meV_per_atom": 22, "magnetic_order": "none"}, "notes_on_the_results": {"notes": ["The bands are r²SCAN's, corrected by a fit to HSE06's own levels at 48 k-points. Near the edges the fit misses a point that is left out of it by about 13 meV, on average.", "The bands have a gap of 0.62 eV, against an overlap of 0.09 eV in r²SCAN with spin–orbit coupling.", "Within 0.3 eV of their top, the valence bands have maxima at Γ (one valley, shared by 2 bands), at a point near k = (0.14, 0, 1) (4 valleys, in one spin–orbit branch, 0.12 eV lower) and at a point near k = (0.15, 0, 0.99) (4 valleys, in one spin–orbit branch, 0.14 eV lower). Here k is in the reciprocal axes of the conventional cell. Valleys with a barrier of under 15 meV between them count as one. Where the coupling parts the spins, a valley that is named for a point may lie beside it.", "If the real crystal has a gap, even HSE06 may leave it too narrow or closed, since the structure was relaxed without one, which can move the bonds that set it.", "The undoped crystal's own electrons and holes change the coefficient by 10 μV/K or more up to 10¹⁸ per cm³ at 600 K and up to 10¹⁹ at 900 K, and the second set's often at heavier doping and lower temperature too. Those values hang on the gap, and on giving electrons and holes the same relaxation time.", "The undoped values hang on the gap, and the coefficient above all on the assumption that electrons and holes have the same relaxation time. At 900 K the two sets disagree even in its sign, so the bands alone don't settle it. At 300 K they hold only for a perfect crystal, since a real one's defects can outnumber so few carriers. At 300 K the coefficient can be tens of μV/K off, since the sums count no state over 18 kT from the Fermi level."]}, "run_times": {"this_property": ["r²SCAN+SOC single point with band energies, 12 runs (24 atoms, 128 k-points): from 45 s (bands at 6 k-points) to 2.0 min (bands at 44 k-points) on 16 vCPUs (AMD EPYC), summing to 17 min.", "Gaussian-process model of a hybrid's correction to the bands, 4 runs: 2 to 3 s each on 4 vCPUs (Intel Xeon), summing to 10 s.", "HSE06+SOC single point with band energies, 7 runs (24 atoms, 25 k-points, bands at 6 k-points, light settings): 7.3 to 9.5 min each on 16 vCPUs (AMD EPYC), summing to 56 min.", "BoltzTraP2, band interpolation and Boltzmann transport (24 atoms, 30 bands, 173 irreducible k-points): 7 s on 4 vCPUs (Intel Xeon).", "BoltzTraP2, band interpolation and search for valleys (24 atoms, 30 bands, 173 irreducible k-points): 7 s on 4 vCPUs (Intel Xeon).", "Together these used 20 vCPU-hours."]}}